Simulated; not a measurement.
{"series": "Hf on Mo's site in different crystals", "what_changes": "the host, in order of its band gap", "about": "These values are gathered from the members' own records, and the series may have further members that aren't given here. A pair of members is compared in the methods that have both. The methods disagree on it if two put it in opposite orders, each by more than any stated margin, and it's otherwise too close to tell if one is within that margin. Signs are counted likewise. A percentage is null where the mean size is within the margin. Agreement between methods doesn't show that they're right.", "quantities": [{"quantity": "the acceptor level, at which it turns negative, in eV above the valence-band top", "methods_and_checks": ["Each member is one guest atom in a supercell at one k-point, corrected for the cell's size, and usually by a larger cell in r²SCAN, which in narrow gaps has four. With VASP its structures were searched for in PBEsol and relaxed in r²SCAN, with rVV10 where that is named. The hybrids HSE06 and DD-RSH-CAM, in our DFT code, start mainly from those and from each other's, and r²SCAN's levels are set against HSE06's band edges, so the three aren't independent. Spin–orbit coupling is left out. Where an element has several sites, members may be on different ones. A value that isn't settled is left out, and the members' own records have further doubts. On 104 measured levels r²SCAN was 14% of the gap off on average, which passed our mark. It missed on 3d metals on a site and in Ge. On 105 measured levels HSE06 was 13% of the gap off on average, which passed our mark. It missed on 3d metals on a site, on interstitials and in Ge. On 98 measured levels DD-RSH-CAM was 16% of the gap off on average, which passed our mark. It missed on 3d metals on a site, on interstitials, in Ge, on single acceptors, on interstitial hydrogen and on 3d metals. The tests of the method as it's run here weren't blind: the calculation, and our rules for which values count, were refined after results on those cases had been seen, though nothing was fitted to them. In earlier blind tests against measurement, all three passed our mark on hydrogen and missed it on single donors, and r²SCAN passed it on 3d metals and missed it on single acceptors. A level in the gap is never negative, so the tally of signs says nothing here."], "members": [{"member": "MoTe2 (P6_3/mmc)", "r²SCAN+rVV10": 0.38, "HSE06": 0.28, "DD-RSH-CAM": 0.28}, {"member": "MoSe2 (P6_3/mmc)", "r²SCAN+rVV10": 0.29, "HSE06": 0.2, "DD-RSH-CAM": 0.24}, {"member": "MoS2 (P6_3/mmc)", "r²SCAN+rVV10": 0.32, "HSE06": 0.12, "DD-RSH-CAM": 0.15}], "agreement": {"margin": 0.05, "all methods": {"on_each_member's_sign": {"agree": 3, "disagree": 0}, "on_each_pair's_order": {"agree": 1, "disagree": 0, "too_close_to_tell": 2}}, "HSE06 against r²SCAN+rVV10": {"on_each_member's_sign": {"agree": 3, "disagree": 0}, "on_each_pair's_order": {"agree": 2, "disagree": 0, "too_close_to_tell": 1}, "mean_difference": -0.13, "mean_absolute_difference_as_percent_of_the_mean_size": 39.4, "mean_absolute_difference_in_changes_between_members_as_percent_of_their_mean_size": 122.2}, "DD-RSH-CAM against r²SCAN+rVV10": {"on_each_member's_sign": {"agree": 3, "disagree": 0}, "on_each_pair's_order": {"agree": 1, "disagree": 0, "too_close_to_tell": 2}, "mean_difference": -0.107, "mean_absolute_difference_as_percent_of_the_mean_size": 32.3, "mean_absolute_difference_in_changes_between_members_as_percent_of_their_mean_size": 133.3}}}, {"quantity": "formation energy from the elements at 0 K, with the Fermi level in mid-gap, in eV", "methods_and_checks": ["The guest comes from its element at 0 K, and any atom that it replaces returns to its own, so no compound limits their chemical potentials. The Fermi level is in the middle of HSE06's gap, and each method has its own lowest charge there. The elements have r²SCAN's structures and magnetic orders in each method, but for weak moments and moves worth under 0.05 eV, and any change that r²SCAN found in a larger supercell is added in each. Unless it's noted otherwise, the r²SCAN and rev-vdW-DF2 values are VASP's, shifted by our DFT code's difference from it on single points in r²SCAN. The HSE06 value comes from the same code and supercells as its levels, with no dispersion forces. The rev-vdW-DF2 value comes from single points in VASP on r²SCAN's structures and spins, at each charge within 0.5 eV of the lowest in r²SCAN. HSE06's and rev-vdW-DF2's formation energies haven't been checked against measurements."], "members": [{"member": "MoTe2 (P6_3/mmc)", "note": "The charge in mid-gap is −1 in r²SCAN+rVV10, −2 in HSE06, −2 in rev-vdW-DF2. HSE06's value rests on elemental Hf and Mo, and a hybrid is poorly suited to a metal with partly filled d bands.", "r²SCAN+rVV10": -1.01, "HSE06": -1.24, "rev-vdW-DF2": -0.93}, {"member": "MoSe2 (P6_3/mmc)", "note": "HSE06's value rests on elemental Hf and Mo, and a hybrid is poorly suited to a metal with partly filled d bands.", "r²SCAN+rVV10": -1.22, "HSE06": -1.36, "rev-vdW-DF2": -1.02}, {"member": "MoS2 (P6_3/mmc)", "note": "HSE06's value rests on elemental Hf and Mo, and a hybrid is poorly suited to a metal with partly filled d bands.", "r²SCAN+rVV10": -1.27, "HSE06": -1.31, "rev-vdW-DF2": -1.14}, {"member": "MoS2 (R3m)", "note": "HSE06's value rests on elemental Hf and Mo, and a hybrid is poorly suited to a metal with partly filled d bands.", "r²SCAN+rVV10": -1.3, "HSE06": -1.36, "rev-vdW-DF2": -1.16}], "agreement": {"margin": 0.1, "all methods": {"on_each_member's_sign": {"agree": 4, "disagree": 0}, "on_each_pair's_order": {"agree": 1, "disagree": 0, "too_close_to_tell": 5}}, "HSE06 against r²SCAN+rVV10": {"on_each_member's_sign": {"agree": 4, "disagree": 0}, "on_each_pair's_order": {"agree": 2, "disagree": 0, "too_close_to_tell": 4}, "mean_difference": -0.118, "mean_absolute_difference_as_percent_of_the_mean_size": 9.8, "mean_absolute_difference_in_changes_between_members_as_percent_of_their_mean_size": 70.7}, "rev-vdW-DF2 against r²SCAN+rVV10": {"on_each_member's_sign": {"agree": 4, "disagree": 0}, "on_each_pair's_order": {"agree": 2, "disagree": 0, "too_close_to_tell": 4}, "mean_difference": 0.138, "mean_absolute_difference_as_percent_of_the_mean_size": 11.5, "mean_absolute_difference_in_changes_between_members_as_percent_of_their_mean_size": 40.2}}}]}